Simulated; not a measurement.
{"formula": "Sc6BiSb3As2", "space_group": "C2/m", "property": "Mössbauer parameters", "of": {"nucleus": "121Sb"}, "method": {"name": "r²SCAN", "program": "dft", "known_error": "In our tests its isomer shifts missed 16 measured ones by 0.5 mm/s on average, and its quadrupole couplings missed 83 measured ones of various elements, three of them Sb's, by 10% in the median."}, "notes": ["The parameters are for atoms at rest. Velocities are for the γ ray of 37.13 keV. The coupling is eQVzz, for the ground level's tabulated quadrupole moment Q of −543 mb (Stone, IAEA, INDC(NDS)-0833, 2021). A site's number counts its element's sites in the structure's order.", "The isomer shift is against InSb, from the density at the nucleus by a straight line that is fitted to the measured shifts of 16 sites. In our tests that line put InSb itself at +0.47 mm/s, and not at zero. How well it ranks similar crystals hasn't been tested.", "Spin–orbit coupling is left out, which can move the gradients at and beside Bi and Sb. In our tests it moved some heavy elements' by next to nothing, and Bi's in Bi₂Se₃ by over half."], "values": {"sites": {"Sb1": {"isomer_shift_mm_per_s": 1.26, "quadrupole_coupling_mm_per_s": -1.96, "Vzz_1e21_V_per_m2": 4.48, "asymmetry": 0.05, "Vzz_axis": "towards a neighbouring Sc"}, "Sb2": {"isomer_shift_mm_per_s": 1.2, "quadrupole_coupling_mm_per_s": 1.12, "Vzz_1e21_V_per_m2": -2.55, "asymmetry": 0.61, "Vzz_axis": "towards a neighbouring Sc"}}, "mean_isomer_shift_mm_per_s": 1.22}, "structure": {"cell": {"a": 17.773, "b": 4.061, "c": 8.202, "beta": 103.38}, "sites": [["Sc", "4i", 0.1723, 0, 0.5732], ["Sc", "4i", 0.1717, 0, 0.1012], ["Sc", "4i", 0.4918, 0, 0.7405], ["Bi", "2a", 0, 0, 0], ["Sb", "2c", 0, 0, 0.5], ["Sb", "4i", 0.3371, 0, 0.1682], ["As", "4i", 0.3313, 0, 0.6638]], "relaxed_in": "r²SCAN", "starting_structure": "a calculated one from the Alexandria database"}, "ground_state": {"method": "r²SCAN", "program": "dft", "energy_above_hull_meV_per_atom": 32, "magnetic_order": "none"}, "notes_on_the_results": {"notes": ["By Löwdin's projections, Sb1's valence shell holds 1.59 s and 4.07 p electrons, of which the p orbital along the axis of Vzz holds 1.35 electrons, and the two across it 1.36 each on average; Sb2's valence shell holds 1.62 s and 4.06 p electrons, of which the p orbital along the axis of Vzz holds 1.36 electrons, and the two across it 1.35 each on average. These counts move charge from anions to cations, so they compare only between sites with like neighbours, and to about 0.03 electron. In our tests an imbalance of under 0.2 electron followed the gradient poorly. In a few test crystals an s electron was worth about −19 mm/s of shift, and a p electron +1."]}, "run_times": {"this_property": ["r²SCAN single point with electric field gradients, 2 runs (12 atoms): 12 s (288 k-points) and 38 s (756 k-points) on 16 vCPUs.", "r²SCAN single point (12 atoms, 288 k-points): 20 s on 16 vCPUs (AMD EPYC).", "Together these used 19 vCPU-minutes."]}}